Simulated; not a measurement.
{"formula": "Li2WO4", "space_group": "R-3", "property": "relaxed structure and ground state", "method": {"name": "vdW-DF2", "program": "VASP 6.6.1", "in_general": "The crystal is relaxed with density functional theory in VASP, a plane-wave PAW code, using vdW-DF2, a nonlocal van der Waals functional, with spin. DFT starts from a learned potential's guess (PET-MAD or PET-OMat) where that lies near the starting structure, and from the starting structure too where the guess goes far. A few collinear magnetic orders are tried wherever a moment survives, and the relaxation keeps the starting symmetry unless such an order lowers it. All this is at 0 K, for perfectly ordered crystals, without zero-point energy, spin–orbit coupling or a Hubbard U. VASP gives the energies, forces and stresses, and our own optimiser moves the atoms and the cell, with the stress corrected for the finite cutoff."}, "values": {"volume_Å3_per_atom": 14.22, "density_g_per_cm3": 4.37, "formation_energy_eV_per_atom": -2.647, "band_gap_eV": 4.86, "least_direct_gap_eV": 4.88, "magnetic_order": "none"}, "structure": {"cell": {"a": 14.581, "c": 9.729}, "sites": [["Li", "18f", 0.0169, 0.2102, 0.4141], ["Li", "18f", 0.0214, 0.2136, 0.0848], ["W", "18f", 0.0172, 0.2129, 0.7496], ["O", "18f", 0.0004, 0.328, 0.7485], ["O", "18f", 0.0878, 0.2133, 0.9041], ["O", "18f", 0.0857, 0.2115, 0.5943], ["O", "18f", 0.0958, 0.2094, 0.2495]], "relaxed_in": "vdW-DF2", "starting_structure": "a measured one from the Crystallography Open Database", "before_relaxation": {"space_group": "R-3", "cell": {"a": 14.361, "c": 9.602}, "sites": [["Li", "18f", 0.014, 0.205, 0.409], ["Li", "18f", 0.027, 0.214, 0.089], ["W", "18f", 0.0204, 0.2157, 0.7493], ["O", "18f", 0.001, 0.3285, 0.7498], ["O", "18f", 0.0909, 0.2147, 0.9007], ["O", "18f", 0.097, 0.2205, 0.5972], ["O", "18f", 0.0995, 0.2112, 0.25]]}}, "measured": ["Measured at an unlisted temperature: a = 14.361 Å and c = 9.602 Å (Zachariasen and Plettinger, Acta Crystallographica 14, 229, 1961; COD 2310515). The relaxed volume is 4.5% larger. In the measured cell, the relaxed fractional coordinates put every atom within 0.16 Å of its measured place."], "notes_on_the_results": {"notes": ["Relaxed Li₂WO₄: space group R-3, 42 atoms in the primitive cell, 14.22 Å³ per atom, 4.37 g/cm³", "Neighbours: Li1 and Li2 have 4 O at 1.95 to 2.02 Å [LiO₄ tetrahedron, angles 102 to 116°]. W has 4 O (2 at 1.81 and 2 at 1.82 Å) [WO₄ tetrahedron]. O1, O2, O3 and O4 have 1 W at 1.81 to 1.82 Å and 2 Li at 1.95 to 2.02 Å. The shortest Li–Li distance is 3.20 Å and Li–W 3.26 Å.", "Formation energy: −2.647 eV per atom, from bcc Li (space group Im-3m), bcc W (space group Im-3m) and O₂ molecules.", "Magnetism: no moments survive from a start with parallel spins.", "Band gap (vdW-DF2): 4.86 eV, indirect, from a point near k = (0.05, −0.02, 0.19) to a point near k = (0, 1, 0.12). The least direct gap is 4.88 eV, at a point near k = (0.04, −0.03, 0.26). Here k is in the reciprocal axes of the conventional cell."]}, "run_times": {"this_calculation": ["The learned potential PET-MAD, first guess at the structure, which DFT may not use (42 atoms): 15 s on 4 vCPUs (AMD EPYC).", "VASP, vdW-DF2 single point, 2 runs (42 atoms): 3.4 min (32 k-points) and 13 min (2×2×2 k-mesh, spin-polarised, light settings) on 32 vCPUs (AMD EPYC).", "The learned potential PET-OMat, finite-difference Hessian to precondition DFT's relaxation (42 atoms): 10 s on 4 vCPUs (Intel Xeon).", "VASP, vdW-DF2 relaxation (42 atoms, 2×2×2 k-mesh, 4 steps): 6.2 min on 32 vCPUs (AMD EPYC).", "VASP, vdW-DF2 single point with band energies (42 atoms, 3×3×3 k-mesh, bands at 110 k-points): 19 min on 32 vCPUs (AMD EPYC).", "Together these used 22 vCPU-hours."]}}